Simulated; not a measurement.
{"formula": "ZnGaAlTe4", "space_group": "I-4", "property": "lattice thermal conductivity", "of": {"temperature_K": 600}, "method": {"name": "the phonons' Boltzmann equation with three-phonon, four-phonon and isotope scattering, and wave-like tunnelling between branches, on forces from r²SCAN+rVV10", "program": "The DFT code, phono3py 4.13 and FourPhonon 1.3, with our own scripts for the force constants", "known_error": "In our test of r²SCAN near 300 K on 44 crystals that are bonded in three dimensions, it lay typically 13% above single crystals' measured values and 50% above polycrystals', and one in ten was off by a factor of 2."}, "notes": ["Ga and Al are ordered here on sites with like surroundings, over which a real sample may mix them at random. The conductivity is the ordered model's. Scattering by disorder is left out, so the disordered alloy's may be several times lower, above all where it mixes unlike masses.", "The conductivity is a mean over directions, for the perfect lattice as it is at 0 K, whether or not that survives to this temperature.", "The force constants were fitted to the forces in 206 randomly displaced supercells, with Born charges found by perturbation theory with r²SCAN.", "The strongest bonds set the cubic forces' share, which says little of a loosely held atom.", "The carriers' medians are weighted by the heat that each mode carries, and that of the free path needn't be the product of the other two. These medians follow whichever modes still carry the heat, so more scattering can raise them.", "Branches are counted from the lowest at each wavevector.", "The phonons' mesh has 1,210 wavevectors, and a listed mode's share of the heat is that of all its equivalent wavevectors together. The modes nearest Γ also stand for the longer waves that the mesh misses, so their shares, and those of the lowest frequencies, depend on the mesh. The four-phonon rates are sampled at random, so the lifetime and share of a mode that is scattered mostly that way can be far off.", "Tunnelling between branches is in the conductivity, and is left out of the shares of the heat and of the medians.", "Wavevectors q are in the reciprocal axes of the conventional cell.", "The values leave out spin–orbit coupling.", "The remaining notes are on the crystal's structure and ground state.", "The gap in r²SCAN+rVV10 is typically 20 to 30% too narrow, by our tests.", "With spin–orbit coupling a gap in r²SCAN+rVV10 is usually too narrow, so it needn't be nearer the real one than the gap without."], "structure": {"cell": {"a": 5.985, "c": 11.837}, "sites": [["Zn", "2a", 0, 0, 0], ["Ga", "2c", 0, 0.5, 0.25], ["Al", "2b", 0, 0, 0.5], ["Te", "8g", 0.2341, 0.263, 0.6328]], "relaxed_in": "r²SCAN+rVV10", "starting_structure": "a calculated one from the Open Quantum Materials Database"}, "values": {"conductivity_W_per_m_K": 2.6, "conductivity_by_axis_W_per_m_K": {"a": 2.5, "b": 2.5, "c": 2.8}, "isotopically_pure_conductivity_W_per_m_K": 2.7, "conductivity_in_100_nm_grains_W_per_m_K": 1.7, "conductivity_by_axis_within_one_100_nm_grain_W_per_m_K": {"a": 1.7, "b": 1.7, "c": 1.9}, "frequency_below_which_heat_is_carried_in_100_nm_grains_cm-1": {"50%": 40, "90%": 78}, "percent_of_heat_by_the_lowest_three_branches_in_100_nm_grains": 75, "lattice_thermal_diffusivity_mm2_per_s": 1.9, "isochoric_heat_capacity_MJ_per_m3_K": 1.35, "heat_carriers": {"median_free_path_nm": 46, "median_speed_km_per_s": 1.8, "median_lifetime_ps": 22, "percent_of_heat_capacity_that_carries_half_the_heat": 1.3}, "frequency_below_which_heat_is_carried_cm-1": {"50%": 34, "90%": 72}, "percent_of_heat_by_frequency_cm-1": {"0 to 20": 22, "20 to 30": 19, "30 to 40": 23, "40 to 50": 15, "50 to 60": 5, "60 to 70": 5, "70 to 80": 5, "80 to 90": 2, "over 90": 3}, "percent_of_heat_by_branch": {"1": 33, "2": 27, "3": 22, "4": 2, "5": 2, "6": 4, "7 to 21": 9}, "modes_that_carry_the_most_heat": [{"branch": 3, "at": "q = (1/11, 0, 0)", "equivalent_wavevectors": 4, "frequency_cm-1": 16, "speed_km_per_s": 3.1, "lifetime_ps": 82, "percent_of_heat": 3.6}, {"branch": 3, "at": "q = (1/11, 0, 1/5)", "equivalent_wavevectors": 8, "frequency_cm-1": 28, "speed_km_per_s": 3.4, "lifetime_ps": 29, "percent_of_heat": 2.9}, {"branch": 1, "at": "q = (1/11, 0, 1/5)", "equivalent_wavevectors": 8, "frequency_cm-1": 12, "speed_km_per_s": 1.6, "lifetime_ps": 120, "percent_of_heat": 2.6}, {"branch": 1, "at": "q = (1/11, 0, 0)", "equivalent_wavevectors": 4, "frequency_cm-1": 12, "speed_km_per_s": 2.3, "lifetime_ps": 100, "percent_of_heat": 2.5}, {"branch": 2, "at": "q = (1/11, 0, 0)", "equivalent_wavevectors": 4, "frequency_cm-1": 12, "speed_km_per_s": 2.3, "lifetime_ps": 93, "percent_of_heat": 2.3}, {"branch": 3, "at": "q = (1/11, 1/11, 1/5)", "equivalent_wavevectors": 8, "frequency_cm-1": 35, "speed_km_per_s": 3.4, "lifetime_ps": 22, "percent_of_heat": 1.9}, {"branch": 3, "at": "q = (0, 0, 1/5)", "equivalent_wavevectors": 2, "frequency_cm-1": 19, "speed_km_per_s": 3.3, "lifetime_ps": 68, "percent_of_heat": 1.9}, {"branch": 2, "at": "q = (1/11, 0, 1/5)", "equivalent_wavevectors": 8, "frequency_cm-1": 19, "speed_km_per_s": 2.3, "lifetime_ps": 40, "percent_of_heat": 1.8}], "heat_capacity_weighted_anharmonic_linewidth_percent_of_frequency": 2.3, "that_linewidth_without_four_phonon_scattering_percent": 1.0, "cubic_forces_at_classical_thermal_displacements_percent_of_harmonic": 27, "four_phonon_percent_of_heat_carrying_phonons_scattering": 15, "tunnelling_percent_of_conductivity": 3}, "ground_state": {"method": "r²SCAN+rVV10", "program": "dft", "energy_above_hull_meV_per_atom": 1, "magnetic_order": "none"}, "notes_on_the_results": {"notes": ["The conductivity would be 20% higher without four-phonon scattering, and 1% lower in the relaxation-time approximation.", "Our own correction for the longest sound waves, which phono3py's mesh samples poorly, gives 11% of the conductivity.", "The grains' walls are taken to scatter every phonon. The conductivity in grains includes 0.07 W/(m K) of tunnelling, which was calculated again with the walls' scattering added to the modes' widths. The values by axis within one grain include tunnelling.", "By the fitted force constants, the lowest optical mode at Γ is 62 cm⁻¹, moving the atoms mostly perpendicular to c, with 72% of its kinetic energy on Te and 19% on Zn; and the lowest mode of the waves that double the cell, at q = (1/2, 1/2, 0), is 37 cm⁻¹, with 71% of its kinetic energy on Te, 16% on Ga and 11% on Zn. Under 40 cm⁻¹ the fit can be off by tens of cm⁻¹, and can hide a weak instability. A mode can be low because its atoms are heavy, so these shares needn't show which atom is held most loosely.", "A separate calculation of its harmonic spectrum, by frozen waves, found no imaginary mode at its own wavevectors."]}, "run_times": {"this_property": ["Drawing of randomly displaced supercells: 2 s on 4 vCPUs (AMD EPYC).", "r²SCAN+rVV10 single point, 162 runs: from 5 s (28 atoms, 9 k-points) to 19 s (35 atoms, 2×2×2 k-mesh) on 16 vCPUs, summing to 28 min.", "r²SCAN+rVV10 single point, 48 runs (21 atoms): from 14 s to 22 s (both of those: 12 k-points) on 4 vCPUs (AMD EPYC), summing to 15 min.", "r²SCAN DFPT permittivity and Born charges with their ground state (7 atoms, 75 k-points, 7×7×7 k-mesh for the density and further k-points of its own for the field's response): 31 s on 16 vCPUs (AMD EPYC).", "phono3py and FourPhonon, phonon Boltzmann transport with three-phonon scattering and randomly sampled four-phonon processes, after a fit of force constants to given forces (7 atoms, 1,210 three-phonon q-points): 3.8 min on 16 vCPUs (AMD EPYC).", "Together these used 9.7 vCPU-hours."]}}